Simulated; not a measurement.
{"material": "amorphous W₇₄P₁₈Pt₈", "nominal_atomic_percent": {"P": 18.0, "Pt": 8.0, "W": 74.0}, "how_its_cells_were_made": "The learned potential PET-MAD-S 1.6 cooled 6 melts of about 100 atoms (starting temperature 2900 to 3600 K) at 32 to 40 K/ps, with its pressure corrected to DFT's, to 45% of their starting temperature, and then to 300 K in a few ps. VASP, in r²SCAN at one k-point, without spin, then relaxed each glass's atoms and volume at 0 K. So fast a quench leaves more disorder than a real glass has, and the composition may really crystallise or unmix.", "cell": "Number 4 of 6. One cell's values scatter about the glass's.", "atoms_in_the_cell": {"P": 18, "Pt": 8, "W": 74}, "structure": {"method": "A learned potential's quench, relaxed in r²SCAN by VASP.", "cubic_cell_side_angstrom": 11.563, "positions_angstrom": {"P": [[5.61, 5.43, 3.82], [9.21, 7.21, 9.84], [5.77, 9.9, 8.95], [1.93, 10.13, 3.87], [10.06, 0.17, 0.69], [4.71, 6.07, 11.51], [9.04, 9.38, 2.44], [1.22, 9.39, 10.83], [9.09, 2.8, 1.94], [7.63, 7.6, 5.87], [1.21, 6.49, 1.59], [4.23, 9.12, 6.48], [6.22, 0.73, 3.55], [1.12, 2.67, 0.39], [8.76, 10.82, 7.18], [6.49, 4.47, 8.86], [7.27, 4.37, 0.19], [0.78, 1.04, 6.68]], "Pt": [[11.06, 10.38, 6.93], [9.35, 4.92, 10.77], [2.09, 3.58, 2.64], [3.06, 4.31, 8.66], [5.48, 5.02, 6.85], [3.13, 2.87, 6.12], [9.72, 3.46, 8.66], [3.61, 6.87, 7.05]], "W": [[7.67, 2.5, 10.07], [0.81, 5.69, 3.83], [3.41, 10.7, 11.07], [10.03, 4.32, 6.2], [0.43, 4.24, 10.05], [5.24, 8.55, 10.89], [8.52, 0.25, 2.72], [5.37, 7.6, 4.71], [5.08, 3.75, 10.67], [10.88, 6.07, 8.34], [8.88, 6.77, 1.0], [11.25, 4.64, 1.18], [4.22, 9.01, 2.09], [3.43, 5.05, 4.83], [3.33, 8.82, 8.9], [2.3, 10.58, 6.36], [10.27, 2.36, 11.3], [0.23, 8.76, 4.83], [5.97, 6.97, 1.8], [3.34, 6.39, 2.6], [1.84, 6.53, 9.19], [5.03, 0.91, 6.02], [7.24, 9.22, 0.93], [5.03, 2.52, 8.14], [7.86, 0.2, 11.34], [1.42, 10.87, 8.86], [9.84, 1.53, 6.97], [1.03, 8.21, 7.28], [7.72, 0.55, 5.41], [11.34, 1.86, 2.54], [8.21, 5.83, 7.8], [9.13, 8.44, 7.54], [11.03, 8.88, 9.33], [10.14, 9.33, 0.26], [10.72, 7.6, 2.68], [6.56, 9.78, 6.41], [6.87, 6.46, 10.43], [5.46, 11.27, 1.41], [11.44, 6.85, 11.18], [0.77, 3.5, 7.54], [7.93, 9.3, 9.94], [2.8, 7.59, 11.42], [10.11, 6.87, 5.52], [3.48, 1.94, 0.61], [8.96, 2.67, 4.42], [6.0, 3.1, 4.61], [2.55, 4.81, 0.06], [0.07, 1.54, 9.15], [4.1, 1.81, 3.26], [2.6, 11.45, 2.05], [0.39, 3.09, 4.93], [11.15, 10.66, 2.63], [2.76, 7.98, 4.67], [6.57, 2.2, 1.37], [1.23, 5.75, 6.34], [9.87, 4.94, 3.36], [7.44, 2.94, 7.01], [6.12, 7.62, 8.1], [6.76, 9.7, 3.55], [9.79, 11.27, 9.44], [4.36, 10.56, 4.25], [1.4, 8.94, 1.66], [9.22, 9.57, 4.85], [0.86, 0.23, 0.01], [7.45, 4.57, 2.56], [7.64, 5.22, 5.26], [4.77, 4.17, 1.89], [10.59, 0.42, 4.75], [4.06, 11.52, 8.33], [6.99, 0.45, 8.36], [5.35, 0.99, 10.53], [8.08, 7.25, 3.44], [1.9, 0.98, 4.4], [2.71, 1.87, 9.71]]}}, "density": {"method": "The volume that VASP's r²SCAN gave after the learned potential's quench.", "known_error": "Against 31 measured amorphous metals it was 3% high on average, and its root-mean-square error in a change was 9%.", "g_per_cm3": 16.9}, "resistivity": {"method": "Calculated by the Kubo–Greenwood formula, in r²SCAN without spin, by our plane-wave PAW DFT code, at 500 eV on a shifted 3×3×3 mesh. The formula's delta function is broadened to a half-width of 0.1 eV at 1/e of its height. The conductivity is averaged over the axes. The structure is VASP's relaxed one, with no thermal motion, so the temperature enters only by the Fermi function. Spin–orbit coupling, localisation beyond the cell, and a real sample's impurities, voids and surfaces are left out.", "known_error": "It narrowly missed our bar on 93 measured amorphous metals with under 40% of Mn, Fe and Co. It was about 10% low on average, and the root-mean-square error of the logarithm was 26% (32% among films), against 53% for one constant. By a split made afterwards, the 71 that are based on transition metals give 21% against 28%, with 83% of clearly different pairs in the right order, where our bar is 85%. All ten that measure over 300 µΩ cm came out at 0.4 to 0.7 of that. Only one of the 93 held nitrogen, and none was a boride or phosphide of an early transition metal.", "cautions": ["Some of these results are doubtful; see the notes after them."], "at_300_k_microohm_cm": 158.0, "at_other_broadenings_microohm_cm": {"0.05 eV": 179.0, "0.2 eV": 152.0, "0.4 eV": 148.0}, "notes_on_the_results": {"cautions": ["In this cell, the program found no broadening at which the conductivity is level at 300 K.", "Among the checked alloys that were calculated at 100 to 200 µΩ cm, one constant did as well as this method (22%), so a small difference from another such alloy may not be real."]}}, "density_of_states": {"method": "Our sums over the same levels, in r²SCAN without spin, by our plane-wave PAW DFT code, each broadened by exp(−x²/s²) with s = 0.15 eV, and counting both spins.", "known_error": "It wasn't checked against measurements. A measured Sommerfeld coefficient is larger than the bare one, by the electrons' coupling to vibrations and spins.", "at_the_fermi_level_per_ev_and_atom": 0.56}, "run_times": ["r²SCAN ground state and Kubo–Greenwood sums in our DFT code (100 atoms): 259 s on 16 vCPUs (AMD EPYC)."]}